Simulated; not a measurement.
{"formula": "La6GeSi2", "space_group": "Immm", "property": "relaxed structure and formation energy", "method": {"name": "r²SCAN", "program": "dft", "known_error": "On alloys and other crystals with few anions or none in our tests, it missed measured formation enthalpies by 0.05 eV per atom and volumes by 1.5% on average. Its competing phases and elements may have used any of our builds. Put on one zero, their energies agreed within 0.13 meV per atom in nine of ten, but about one magnetic run in fifty ended in another state."}, "notes": ["A learned potential took the relaxation's first steps, and DFT finished it. No distortion of lower symmetry was looked for, except any that an order of spins or orbitals brings, so the crystal may be unstable against one.", "The hull is built from a list of measured and predicted phases of these elements, in the same method. Most of those were relaxed by a learned potential and then loosely by DFT, which in a few left the potential's cell as it was.", "The states at the Fermi level are averaged over about 0.1 eV.", "A label such as La1 counts that element's sites, in the structure's order.", "The formation energy is relative to double hcp La, diamond Ge and diamond Si.", "Our list of phases has no other structure of this formula, so none was compared."], "caution": "Some of these results are doubtful; see the notes after them.", "structure": {"cell": {"a": 9.788, "b": 10.279, "c": 10.678}, "sites": [["La", "8l", 0, 0.1994, 0.2425], ["La", "8m", 0.2854, 0, 0.3225], ["La", "8n", 0.2652, 0.1822, 0], ["Ge", "2a", 0, 0, 0], ["Ge", "2c", 0.5, 0.5, 0], ["Si", "4g", 0, 0.3805, 0], ["Si", "4j", 0.5, 0, 0.1112]], "relaxed_in": "r²SCAN", "before_relaxation": {"source": "a calculated one from the Alexandria database", "space_group": "Immm", "cell": {"a": 9.888, "b": 10.249, "c": 10.504}, "sites": [["La", "8l", 0, 0.2, 0.2481], ["La", "8m", 0.2867, 0, 0.3238], ["La", "8n", 0.2661, 0.18, 0], ["Ge", "2a", 0, 0, 0], ["Ge", "2c", 0.5, 0.5, 0], ["Si", "4g", 0, 0.3777, 0], ["Si", "4j", 0.5, 0, 0.1131]]}}, "values": {"formation_energy_eV_per_atom": -0.603, "energy_above_hull_meV_per_atom": 55, "cohesive_energy_eV_per_atom": 4.69, "band_gap_eV": 0.0, "states_at_fermi_level_per_eV_per_atom": 0.9, "unenhanced_sommerfeld_coefficient_mJ_per_K2_per_mol_of_atoms": 2.13, "density_g_per_cm3": 5.95, "volume_Å3_per_atom": 29.84, "magnetic_order": "ferromagnetic", "kind_of_order_is_decided_in_this_method": false, "net_moment_μB_per_formula_unit": 1.28, "dimensions_of_bonding": 3, "is_polar": false, "nearest_neighbours_Å": {"Si–Si": 2.38, "La–Si": 3.08, "La–Ge": 3.2}, "neighbours": {"La1": "2 Si at 3.19 and 3.46 Å, 2 Ge at 3.30 and 3.43 Å and 8 La at 3.57 to 3.80 Å", "La2": "3 Si at 3.08 Å, 1 Ge at 3.38 Å and 9 La at 3.57 to 3.92 Å", "La3": "3 Si (2 at 3.19 and 1 at 3.30 Å), 2 Ge at 3.20 and 3.99 Å and 9 La at 3.67 to 3.92 Å", "Ge1": "8 La (4 at 3.20 and 4 at 3.30 Å) [cube]", "Ge2": "12 La (4 at 3.38, 4 at 3.43 and 4 at 3.99 Å) [distorted icosahedron]", "Si1 and Si2": "1 Si at 2.38 to 2.46 Å and 8 La at 3.08 to 3.46 Å"}, "shortest_distances_of_other_pairs_Å": {"Ge–Si": 3.91}, "lowest_mixture_of_other_formulas": [{"formula": "La5Si3", "space_group": "I4/mcm", "share_of_atoms": 0.593, "formation_energy_eV_per_atom": -0.676, "structure_is_from": "the Materials Project"}, {"formula": "La7Ge3", "space_group": "P6_3mc", "share_of_atoms": 0.37, "formation_energy_eV_per_atom": -0.696, "structure_is_from": "Alexandria"}, {"formula": "La", "share_of_atoms": 0.037}], "energy_above_that_mixture_meV_per_atom": 55}, "notes_on_the_results": {"notes": ["The relaxed crystal is itself among the listed phases, one from Alexandria.", "The magnetic order is undecided, since the lowest states are too close to rank with confidence. DFT often gives a metal weak moments that the real one lacks, so this one's may not be real."]}, "run_times": {"relaxation_and_ground_state": ["The learned potential PET-MAD, first guess at the structure, which DFT may not use (18 atoms): 11 s on 4 vCPUs (AMD EPYC).", "r²SCAN single point (18 atoms, 3×3×3 k-mesh, spin-polarised): 68 s on 4 vCPUs (AMD EPYC).", "r²SCAN single point, 10 runs (18 atoms): from 10 s (96 k-points, light settings) to 1.9 min (96 k-points, spin-polarised, light settings) on 16 vCPUs (AMD EPYC), summing to 8.0 min.", "r²SCAN relaxation, 2 runs (18 atoms): 46 s (192 k-points, 7 steps) and 68 s (72 k-points, spin-polarised, 6 steps) on 16 vCPUs (AMD EPYC).", "r²SCAN single point with band energies (18 atoms, 192 k-points, bands at 90 k-points, spin-polarised): 1.9 min on 16 vCPUs (AMD EPYC).", "Together these used 3.2 vCPU-hours."]}}